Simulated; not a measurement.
{"formula": "ScHfInAl", "space_group": "P4mm", "property": "Bader charges", "method": {"name": "r²SCAN, with Bader's analysis of the density", "program": "our DFT code", "known_error": "In our tests on over 100 crystals, our DFT code's and VASP's mean charges of an element differed by 0.01 e in the median, and by about 0.3 e at most, in perchlorates, where our DFT code's match a calculation with all the electrons."}, "notes": ["A Bader charge is not an oxidation state: in a salt it's usually smaller, and in an alloy it also counts how the atoms share the space.", "Our own script averages the atoms' charges, and gives any maximum of the density on a bond between two like atoms of a non-metal or metalloid to those atoms.", "Electrons between the atoms, as in an electride, count as an atom's unless the density has a maximum there.", "The values leave out spin–orbit coupling.", "The remaining notes are on the crystal's structure and ground state.", "r²SCAN can give a metal moments that are too large, or that the real one lacks, and can choose the wrong order."], "caution": "The crystal's structure or ground state is in some doubt; see the notes after the results.", "values": {"mean_charges_e": {"Sc": 1.21, "Hf": 0.69, "In": -0.92, "Al": -0.98}, "mean_basin_volumes_Å3": {"Sc": 13.4, "Hf": 18.5, "In": 26.6, "Al": 22.8}}, "structure": {"cell": {"a": 3.054, "c": 8.717}, "sites": [["Sc", "1a", 0, 0, 0], ["Hf", "1a", 0, 0, 0.4667], ["In", "1b", 0.5, 0.5, 0.7323], ["Al", "1b", 0.5, 0.5, 0.2376]], "relaxed_in": "r²SCAN", "starting_structure": "a calculated one from the Alexandria database"}, "ground_state": {"method": "r²SCAN", "program": "our DFT code", "energy_above_hull_meV_per_atom": 96, "magnetic_order": "ferromagnetic", "kind_of_order_is_decided_in_this_method": false}, "notes_on_the_results": {"notes": ["The remaining notes are on the crystal's structure and ground state.", "The magnetic order is undecided, since the lowest states are too close to rank with confidence."]}, "run_times": {"this_property": ["Our DFT code, r²SCAN single point with Bader charges (4 atoms, 3,072 k-points, spin-polarised): 2.0 min on 4 vCPUs (Intel Xeon)."]}}